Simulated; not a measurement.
{"formula": "SrAgSbS3", "space_group": "P2_1/m", "property": "refractive index and optical absorption", "method": {"name": "r²SCAN by independent particles, moved to HSE06's gap, without excitons, local fields, phonons or spin–orbit coupling", "program": "dft", "known_error": "In our tests on 54 crystals with direct gaps over 1.2 eV, it missed the refractive index measured below the gap by 3% on average, while Abbe numbers were about a quarter too high, and absorption near the edge was often only half the measured."}, "notes": ["If p, d or f levels of Sb form a band edge, spin–orbit coupling mixes them, which can brighten a weak or forbidden transition, though not one that parity forbids, and can shrink the spread between polarisations.", "The onsets share the error of HSE06's gap. In our tests on 80 compounds of Cu or Ag, HSE06 missed the measured gap by 0.35 eV on average, and was usually too narrow.", "Coordinates of k are in the reciprocal axes of the conventional cell.", "The remaining notes are on the crystal's structure and ground state.", "r²SCAN puts Cu's and Ag's filled d levels too high, so such a compound's gap is typically 0.6 to 1.1 eV too narrow, and can close."], "caution": "Some of these results are doubtful; see the notes after them.", "values": {"refractive_index_at_long_wavelengths": 2.84, "electronic_permittivity": 8.08, "refractive_index_at_589_nm": 3.24, "refractive_index_at_589_nm_by_polarisation": {"nearly perpendicular to the ab plane": 3.1, "at 8° from a": 3.24, "along b": 3.38}, "birefringence_at_long_wavelengths": 0.169, "birefringence_at_589_nm": 0.286, "abbe_number": null, "onset_of_direct_absorption_at_1_per_μm_eV": 2.04, "onset_above_band_gap_eV": 0.56, "onset_of_direct_absorption_at_10_per_μm_eV": 2.74, "direct_absorption_at_589_nm_per_μm": 1.4, "efficiency_of_an_ideal_solar_cell_0.5_μm_thick_by_direct_absorption_percent": 17.4}, "structure": {"cell": {"a": 8.255, "b": 4.039, "c": 8.995, "beta": 104.04}, "sites": [["Ag", "2e", 0.0967, 0.25, 0.0898], ["Sr", "2e", 0.2009, 0.25, 0.7484], ["Sb", "2e", 0.6777, 0.25, 0.6469], ["S", "2e", 0.1076, 0.25, 0.384], ["S", "2e", 0.5664, 0.25, 0.3549], ["S", "2e", 0.7541, 0.25, 1.0007]], "relaxed_in": "r²SCAN", "starting_structure": "a calculated one from the Alexandria database"}, "ground_state": {"method": "r²SCAN", "program": "dft", "energy_above_hull_meV_per_atom": 99, "magnetic_order": "none"}, "notes_on_the_results": {"notes": ["Every transition is moved up by 0.49 eV, which makes the least direct gap 1.54 eV, as in HSE06. The band gap in HSE06 is 1.48 eV, and without phonons nothing is absorbed between the two.", "The transition across r²SCAN's least direct gap, at the zone-boundary point k = (0.5, 0, −0.5), is forbidden or nearly so: its Kane energy 2|p|²/m is under 0.01 eV. The first transition at that point whose mean Kane energy is 1 eV or more lies 1.42 eV higher.", "Direct absorption that is under 1 per μm, but can still matter in a thick piece, begins at the least direct gap of 1.54 eV.", "Some polarisation reaches 1 per μm at 1.92 eV, and at 2.44 eV all of them do, a spread of 0.52 eV. The first polarisation lies at 20° from a and the last nearly perpendicular to the ab plane, 72° apart.", "Up to 9 eV, the mean ε₂, smoothed by 0.1 eV, has peaks of 13 at 4.5 eV and 11 at 5.4 eV.", "Light of 589 nm lies above the direct gap, so the index there is the real part of a complex one, which we haven't tested and which can change fast with the wavelength. The mean index rises by 0.3590 from 656 to 486 nm, for an Abbe number of 6.2, which doesn't count, since the crystal absorbs at or near those wavelengths.", "Sunlight (AM1.5G) offers 29.7 mA/cm² above the band gap of 1.48 eV, of which a film 500 nm thick on a mirror, with no reflection at its front, absorbs 16.2 by direct transitions. With only the radiative loss of a perfect absorber with that gap, a film's efficiency would be 17.4%.", "Spin–orbit coupling, which is left out, narrows the least direct gap by 0.08 eV, and may move the onsets by as much."]}, "run_times": {"this_property": ["HSE06 single point with band energies (12 atoms, 48 k-points, bands at 2 k-points): 34 s on 16 vCPUs (AMD EPYC).", "r²SCAN single point with independent-particle optics (12 atoms, 60 k-points, 30-point k-mesh for the optics, 126 bands, k·p interpolation between the k-points): 70 s on 4 vCPUs (AMD EPYC).", "r²SCAN single point with independent-particle optics (12 atoms, 60 k-points, 1 k-point for the optics, 29 empty bands): 18 s on 4 vCPUs (AMD EPYC).", "Together these used 15 vCPU-minutes."]}}